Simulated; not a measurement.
{"formula": "Mg2Al2S5", "space_group": "P-3m1", "property": "band gap under pressure", "method": {"name": "r²SCAN+rVV10, from cells of slightly less and more volume with the shape and atoms relaxed, at 0 K", "program": "dft", "known_error": "In our tests of r²SCAN on nine mostly stiff crystals without moments, the gap's dE/d ln V was on average 1.0 eV from the measured one and its dE/dP 7 meV per GPa, though a soft crystal's error per GPa can be many times that."}, "notes": ["Its molecules, chains or layers are only weakly bound to one another, so the modulus, and any slope per GPa, is rough.", "The remaining notes are on the crystal's structure and ground state.", "The gap in r²SCAN+rVV10 is typically 20 to 30% too narrow, by our tests."], "caution": "Some of these results are doubtful; see the notes after them.", "structure": {"cell": {"a": 3.683, "c": 15.205}, "sites": [["Mg", "2d", "1/3", "2/3", 0.0992], ["Al", "2d", "1/3", "2/3", 0.6692], ["S", "1a", 0, 0, 0], ["S", "2d", "1/3", "2/3", 0.3934], ["S", "2d", "1/3", "2/3", 0.811]], "relaxed_in": "r²SCAN+rVV10", "starting_structure": "a calculated one, made by putting other elements into a structure from the Materials Project or the Crystallography Open Database and relaxing it with the learned potential PET-OMat"}, "values": {"gap_slope_with_pressure_meV_per_GPa": -14.6, "gap_slope_with_log_volume_eV": 0.62, "least_direct_gap_slope_with_log_volume_eV": null, "hydrostatic_bulk_modulus_GPa": 42.4}, "ground_state": {"method": "r²SCAN+rVV10", "program": "dft", "energy_above_hull_meV_per_atom": 29, "band_gap_eV": 2.43, "magnetic_order": "none"}, "notes_on_the_results": {"notes": ["With 2% less and more volume (steps of 0.02 in ln V), and the shape and atoms relaxed, the pressure changes by +0.98 and −0.72 GPa, which is a bulk modulus of 42.4 GPa. Each 1% of volume changes a by 0.19% and c by 0.61%.", "The r²SCAN+rVV10 gap changes by −10 meV when squeezed and by +15 meV when stretched, so dE/d ln V is 0.62 eV and dE/dP is −14.6 meV per GPa.", "The least direct gap changes by +83 meV when squeezed and by −70 meV when stretched. Those make no single slope. The squeezed side alone gives a dE/d ln V of −4.13 eV and the stretched side −3.51, and neither counts as a result.", "A slope of under 1 eV in the volume is within the method's error, so even its sign is unsure."]}, "run_times": {"this_property": ["r²SCAN+rVV10 relaxation in a fixed cell, 3 runs (9 atoms, 300 k-points): from 8 s (1 step) to 23 s (5 steps) on 4 vCPUs (Intel Xeon 6975P-C), summing to 50 s.", "r²SCAN+rVV10 relaxation in a fixed cell, 4 runs (9 atoms, 300 k-points): from 7 s to 8 s (both of those: 4 steps) on 16 vCPUs (AMD EPYC), summing to 31 s.", "r²SCAN+rVV10 single point with band energies, 3 runs (9 atoms, 72 k-points, bands at 34 k-points): 7 to 8 s each on 4 vCPUs (AMD EPYC), summing to 22 s.", "Together these used 13 vCPU-minutes."]}}